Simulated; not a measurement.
{"formula": "CdIn4P4Se", "space_group": "R3m", "property": "point defect", "of": {"defect": "F on Se's site"}, "method": {"name": "r²SCAN+rVV10 supercell at one k-point, searched from several starting structures in PBEsol, corrected for its size, and set against HSE06's band edges", "program": "VASP 6.6.1, with our DFT code for the band edges and the permittivity, and pydefect 0.10.1 for the correction"}, "notes": ["Charges from +1 to −1 were calculated, in a supercell of 70 atoms whose images lie 11.1 Å apart. There, at one mean-value k-point, away from Γ, VASP relaxed 13 defect structures with PBEsol, and then, with r²SCAN+rVV10, the best at each charge that the defect held. A relaxation stops, often at its first step in the second functional, once it is predicted to gain under 4 meV more in the first or 8 meV in the second, and that gain is counted. One that runs out of steps may have up to 50 meV left. The size correction (after Kumagai and Oba) uses a static permittivity of 12.1 to 12.2 by axis.", "F₂ is taken as no richer than at 1000 K and 1 bar, and all else is at 0 K.", "Only the nearest neighbours are listed, so longer bonds may be left out."], "caution": "Some of these results are doubtful; see the notes after them.", "values": {"host_band_gap_eV": 1.25, "stable_charges": [1, -1], "further_charges_may_be_stable": true, "transition_levels": [{"charges": "+1/-1", "above_valence_band_eV": 1.03, "below_conduction_band_eV": 0.22}], "formation_energy_with_fermi_level_at_valence_band_top_eV": {"+1": 0.21, "-1": 2.27}, "formation_energy_with_fermi_level_in_mid_gap_eV": 0.83, "growth_for_these_energies": {"favours_the_defect": "most", "chemical_potentials_from_elements_at_0_K_eV": {"F": -3.79, "Se": -1.45}, "in_equilibrium_with": ["the phases into which the crystal would decompose, in its place", "elemental Cd", "solid CdSe from the Materials Project", "solid CdF₂ from the Materials Project"]}}, "structure": {"cell": {"a": 4.178, "c": 51.618}, "sites": [["Cd", "3a", 0, 0, 0], ["In", "3a", 0, 0, 0.1957], ["In", "3a", 0, 0, 0.3977], ["In", "3a", 0, 0, 0.5945], ["In", "3a", 0, 0, 0.7967], ["P", "3a", 0, 0, 0.0484], ["P", "3a", 0, 0, 0.2455], ["P", "3a", 0, 0, 0.4475], ["P", "3a", 0, 0, 0.8464], ["Se", "3a", 0, 0, 0.645]], "relaxed_in": "r²SCAN+rVV10", "starting_structure": "a calculated one, made by putting other elements into a structure from the Materials Project or the Crystallography Open Database and relaxing it with the learned potential PET-OMat"}, "ground_state": {"method": "r²SCAN+rVV10", "program": "our DFT code", "energy_above_hull_meV_per_atom": 11, "magnetic_order": "none"}, "notes_on_the_results": {"notes": ["Aligned by the mean electrostatic potential, HSE06's valence-band top lies 0.22 eV below r²SCAN+rVV10's, and its conduction-band bottom 0.13 eV above r²SCAN+rVV10's, whose gap is 0.90 eV with the supercell's settings. Unless it is said below, a deep level stays put while those edges move, so its depth changes by that edge's shift.", "The level (+1/−1) takes more than one electron at once, but there the charge 0 lies 0.04 eV higher with its electron self-trapped (and its self-interaction taken out), so near that a negative U isn't shown.", "At a charge of +1, it has 1 In at 2.23 Å and 2 Cd at 2.49 to 2.54 Å, where Se had 1 In at 2.61 Å and 3 Cd at 2.66 Å (of which 1 Cd is now 3.44 Å away), and lies 0.4 Å off the site. At a charge of −1, it has 3 Cd at 2.26 to 2.38 Å, where Se had 1 In at 2.61 Å and 3 Cd at 2.66 Å (of which 1 In is now 3.00 Å away), and lies 1.1 Å off the site, and one In atom has moved 0.8 Å towards the defect's site.", "These energies put the crystal 11 meV per atom above its competing phases of other formulas, which is within the functional's error, so it is taken as level with them, which narrows the chemical potentials' range or fixes them.", "The following capture's numbers are only for information, and aren't settled, since one of its two states is never stable. At a charge of 0 the defect can capture a hole from the valence-band top, which frees 1.07 eV. The atoms then move, by 7.4 amu^½ Å in mass-weighted distance, and give 0.66 eV to phonons, so the emission peaks at 0.41 eV. Of that relaxation, 0.02 eV is the correction for the cell's size, mostly for the ions' polarisation beyond it. The motion and its forces are only those within the cell. By the forces that set off that motion, the phonons' mean energy is 19 meV, and so the Huang–Rhys factor is 35. That makes the band 0.27 eV wide at half its height in the cold, and 0.45 eV at 300 K. The two states' parabolas cross 0.06 eV up, which is the classical barrier to capture without light. Any error in HSE06's gap passes into these energies. This capture is at the level (+1/0), 1.07 eV above the valence-band top and 0.18 eV below the conduction-band bottom. That isn't among the levels above, since the state at a charge of 0 misses being stable by 0.04 eV where it comes nearest. In that state the electron traps itself. 40% of its orbital is on one In, with 22% in all on three P nearby. The In's bond to F, of 2.23 Å, lengthens by 0.69 Å, and its 3 bonds to P, of 2.54 Å, lengthen by 0.08 Å.", "With the Fermi level at the valence-band top, the formation energy is 1.28 eV at a charge of 0. By these runs that charge is never stable.", "The remaining notes are on the crystal's structure and ground state.", "At its size, the gap in r²SCAN+rVV10 is typically 20 to 40% too narrow, by our tests, and can be under half the real one."], "on_the_method": {"known_error": "Twenty donors' levels were 0.15 eV from measured ones on average, but the seven deeper than 0.1 eV were 0.4 off and the worst 1.4; formation energies were 0.5 eV off for Schottky and Frenkel pairs, nearly all in halides, and a like calculation of neutral oxygen vacancies was 0.8 eV off."}}, "run_times": {"this_property": ["Our DFT code, r²SCAN single point, 2 runs (10 atoms): 10 s (49 k-points) and 15 s (196 k-points) on 4 vCPUs.", "Our DFT code, r²SCAN single point with band energies, 2 runs (10 atoms, 121 k-points): 14 s (bands at 3 k-points) and 24 s (bands at 72 k-points) on 4 vCPUs (AMD EPYC).", "Our DFT code, HSE06 single point with band energies (10 atoms, 100 k-points, bands at 1 k-point): 2.1 min on 16 vCPUs (AMD EPYC).", "Our DFT code, r²SCAN single point with band energies (10 atoms, 100 k-points, bands at 4 k-points): 13 s on 4 vCPUs (AMD EPYC).", "Our DFT code, r²SCAN DFPT Γ-point phonons, permittivity and Born charges with their ground state (10 atoms, 121 k-points, 484-point k-mesh for the density and further k-points of its own for the field's response): 2.1 min on 16 vCPUs (AMD EPYC).", "pydefect, finite-size charge corrections, 15 runs: 2 to 4 s each on 4 vCPUs (AMD EPYC), summing to 42 s.", "Its runs, timed or not, include those on the perfect crystal, and any on an element, but not those behind its hull of competing phases."]}}